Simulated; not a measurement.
{"material": "Hf0.5Zr0.5O2 with Al on 6.25% of the cation sites, Ga on 6.25% of the cation sites and compensating vacancies on 3.12% of the O sites, stress-free", "series": ["Hf0.5Zr0.5O2 with 2 X on cation sites, 2 Ga on cation sites and 2 anion vacancies, in a cell of 32 formula units, stress-free: the element X changes", "Hf0.5Zr0.5O2 with 2 Al on cation sites, 2 X on cation sites and 2 anion vacancies, in a cell of 32 formula units, stress-free: the element X changes", "Hf0.5Zr0.5O2 with n Al on cation sites, n Ga on cation sites and n anion vacancies, in a cell of 32 formula units, stress-free: the number n changes", "Fluorite oxides with 2 Al on cation sites, 2 Ga on cation sites and 2 anion vacancies, in a cell of 32 formula units, stress-free: the host changes"], "method": "Plane-wave PAW DFT in our DFT code, with static nuclei, in a neutral periodic cell of 32 formula units, Hf14Zr14Al2Ga2O62. Structures were searched with the learned potential PET-MAD, which also proposed the steps, and relaxed on r²SCAN+rVV10's forces at the k-point (¼, ¼, ¼). Values in r²SCAN, PBEsol and LDA are each relaxed again in that functional, on its own lattice, and HSE06's are single points on the r²SCAN+rVV10 structures. Energies, gaps and charges are taken on four k-points that include Γ, after a search for lower electronic states, which also tries spin in the main method, and in the others if the gap is narrow. A gap is between the last filled and the first empty level there, a defect's included. The smooth cutoff is centred at 570 eV, or 510 eV in HSE06. The cell's edges are free and its angles held. The polar phase's long axis is a, its polar and spacer layers alternate along b, and its polar axis is c. Space groups are those of the pure oxides. The starting state was tested for a plateau by relaxing its atoms further, towards 0.001 eV/Å, and then its cell if they moved, and any fall of over 0.5 meV per formula unit was kept. The reversed states and any minimum on a route weren't tested so. The cations are in one fixed quasi-random arrangement. Coordinations are Hoppe's effective ones, with their weighted bond lengths. The dopants' and vacancies' sites aren't searched again in the reversed state, so it can differ in energy. Uniform reversal is a climbing elastic band on which the rows of anions along c are held in step, as is the ions' net shift along a and b. The atoms are otherwise free. A barrier is its top over the starting state. That top wasn't tested for a second unstable direction, so a lower way may lie beside it. The polarisation is half the charge that a reversal moves along c, by Berry phases. Those phases, and the images' and the reversed state's energies, are at (¼, ¼, ¼). The steepest slope is the field along c at which the band's own path would run downhill throughout. Nothing is relaxed in a field, so it only estimates the intrinsic coercive field. Real films switch by nuclei and moving walls, at lower fields. The free path holds no atoms, and its barrier depends on the cell's size. It was searched with PET-MAD, on which its way between the saddles rests. The other methods have only the saddle that is highest in the main one.", "known_errors": ["The checks against measurements give mean differences, for r²SCAN+rVV10 unless another method is named. Our marks were set beforehand. A value's is in brackets, and changes between compositions or stresses have to be within 50% of their size, with 80% going the right way.", "The polarisation by the tetragonal route, against spontaneous ones inferred from Y-doped HfO2 films: 12% off on 3 values (mark 20%). This met our marks.", "That polarisation, against √3 times the remanent one of (111) HfO2 films with Ce, Y or Zr: 2.1 times as large on 5 values (mark 20%); the changes are 46% off; 2 of 2 go the right way. This missed our marks. A remanent value counts only the part of a film that is polar and switches.", "The steepest slope of a uniform reversal's energy against its polarisation, on the route where it's least, against the coercive fields along c of (111) HfO2 films with Ce, Y or Zr: 7.7 times as large on 5 values (mark 50%). This missed our marks. Films switch by nuclei and moving walls.", "Barriers have no measured values. Other dopants weren't checked, nor the effects of vacancies or strain.", "VASP's r²SCAN+rVV10 differs by 4% on 22 barriers (of 74 meV per formula unit on average).", "In undoped crystals, on 24 barriers (of 106 meV per formula unit on average), the differences from the RPA are 5% for r²SCAN+rVV10, 7% for r²SCAN, 5% for PBEsol, 9% for LDA and 12% for HSE06.", "The free path is searched twice, the second time harder, and the lower sound one is kept. ", "Our DFT code warns that the Berry phases' mesh is coarse, but 2×2×4 k-points changed 15 polarisations by 0.3% at most.", "Another quasi-random arrangement of the dopants changed 48 uniform barriers by 11% on average, and 37 meV per formula unit at most."], "doubts": ["Some of these results are doubtful; see the notes after them."], "starting_state": {"r²SCAN+rVV10": {"a_b_c_A": [5.249, 5.008, 5.052], "volume_per_cation_site_A3": 33.2, "by_element": {"Al": {"coordination": 4.9, "bond_A": 1.889, "bader_charge_e": 2.59}, "Hf": {"coordination": 6.3, "bond_A": 2.114, "bader_charge_e": 2.72}, "Zr": {"coordination": 6.4, "bond_A": 2.127, "bader_charge_e": 2.68}, "Ga": {"coordination": 5.3, "bond_A": 1.965, "bader_charge_e": 2.01}, "O": {"coordination": 3.2, "bond_A": 2.092, "bader_charge_e": -1.37}}, "mean_anion_shifts_from_fluorite_A": {"tetragonal_along_a": 0.385, "polar_along_c": 0.188, "antipolar_along_c": 0.233}}, "gap_eV": {"r²SCAN+rVV10": 4.34, "HSE06": 5.48}}, "uniform_reversal": {"by the tetragonal structure": {"motion": "The threefold oxygens go back through their fluorite sites, and the same layers end polar.", "no_band_to_a_reversed_state": "In r²SCAN+rVV10 the reversed state relaxed to a structure nearer to the tetragonal phase. It ended 0.30 Å rms from the pure tetragonal phase, with 0 atoms over 0.7 Å from its sites, and 8% of the way to the antipolar phase.", "r²SCAN+rVV10": {"tetragonal_minimum": "a distorted one, in which only 52% of the Hf and Zr that could have eight bonds keep them", "anions'_mean_travel_against_the_cations_A": 0.18, "effective_charge_of_an_anion_over_that_travel_e": -1.96, "images": {"charge_switched_uC_per_cm2": [0.0, 4.9, 9.9, 14.5, 18.6, 27.5, 33.0], "largest_force_left_eV_per_A": 0.03}}, "top": {"r²SCAN+rVV10": {"a_b_c_A": [5.218, 5.024, 5.065], "volume_per_cation_site_A3": 33.2, "by_element": {"Al": {"coordination": 4.3, "bond_A": 1.851, "bader_charge_e": 2.59}, "Hf": {"coordination": 6.1, "bond_A": 2.111, "bader_charge_e": 2.72}, "Zr": {"coordination": 6.2, "bond_A": 2.126, "bader_charge_e": 2.69}, "Ga": {"coordination": 4.8, "bond_A": 1.933, "bader_charge_e": 2.0}, "O": {"coordination": 3.0, "bond_A": 2.083, "bader_charge_e": -1.37}}, "mean_anion_shifts_from_fluorite_A": {"tetragonal_along_a": 0.342, "polar_along_c": 0.083, "antipolar_along_c": 0.124}}, "gap_eV": {"r²SCAN+rVV10": 4.21, "HSE06": 5.34}}}, "with the layers changing roles": {"motion": "The spacer layers turn polar as the polar ones turn into spacers. Halfway is the Pbcn structure, or the tetragonal one where the antipolar shift vanishes.", "no_band_to_a_reversed_state": "In r²SCAN+rVV10 the reversed state relaxed to a structure nearer to the tetragonal phase. It ended 0.33 Å rms from the pure tetragonal phase, with 2 atoms over 0.7 Å from its sites, and 13% of the way to the polar phase."}, "across the cation planes": {"motion": "The threefold oxygens go on through a plane of cations, by the Pbcm structure. That moves charge the opposite way to the other two routes.", "polarisation_uC_per_cm2": {"r²SCAN+rVV10": 77.5, "r²SCAN": 78.8, "PBEsol": 76.7, "LDA": 76.4}, "steepest_slope_as_a_field_there_and_back_MV_per_cm": {"r²SCAN+rVV10": [23.7, 13.5], "r²SCAN": [24.8, 13.0], "PBEsol": [22.3, 13.7], "LDA": [22.8, 13.8]}, "r²SCAN+rVV10": {"anions'_mean_travel_against_the_cations_A": 0.824, "effective_charge_of_an_anion_over_that_travel_e": -2.01, "images": {"charge_switched_uC_per_cm2": [0.0, 5.6, 12.1, 18.8, 26.1, 34.5, 42.6, 52.4, 66.4, 85.8, 86.6, 96.3, 106.3, 116.0, 124.4, 132.9, 141.1, 148.7, 155.1], "largest_force_left_eV_per_A": 0.07}}, "top": {"r²SCAN+rVV10": {"a_b_c_A": [5.221, 4.944, 5.036], "volume_per_cation_site_A3": 32.5, "by_element": {"Al": {"coordination": 4.8, "bond_A": 1.882, "bader_charge_e": 2.59}, "Hf": {"coordination": 6.5, "bond_A": 2.128, "bader_charge_e": 2.72}, "Zr": {"coordination": 6.1, "bond_A": 2.118, "bader_charge_e": 2.67}, "Ga": {"coordination": 4.7, "bond_A": 1.946, "bader_charge_e": 1.98}, "O": {"coordination": 3.1, "bond_A": 2.083, "bader_charge_e": -1.36}}, "mean_anion_shifts_from_fluorite_A": {"tetragonal_along_a": 0.374, "polar_along_c": 0.643, "antipolar_along_c": 0.629}}, "gap_eV": {"r²SCAN+rVV10": 4.07, "HSE06": 5.18}}}}, "r²SCAN+rVV10_structure_at_the_top_across_the_cation_planes": {"cell_A": [[10.442, 0.0, 0.0], [0.0, 9.889, 0.0], [0.0, 0.0, 10.072]], "fractional_positions": {"Al": "0.9914 0.0364 0.9640; 0.5328 0.4845 0.4118", "Hf": "0.0173 0.0061 0.4699; 0.9802 0.2412 0.7137; 0.0073 0.5103 0.4683; 0.9881 0.7369 0.2173; 0.2706 0.2473 0.4765; 0.2687 0.7416 0.4563; 0.4781 0.2422 0.2120; 0.4857 0.2550 0.7080; 0.5183 0.5162 0.9736; 0.4879 0.7372 0.2354; 0.7263 0.0072 0.7247; 0.7654 0.2441 0.9668; 0.7642 0.2307 0.4691; 0.7783 0.7541 0.9722", "Zr": "0.9857 0.2344 0.2110; 0.0196 0.5102 0.9607; 0.9839 0.7441 0.7136; 0.2319 0.0114 0.2384; 0.2393 0.0231 0.7297; 0.2592 0.2442 0.9833; 0.2362 0.5219 0.7167; 0.2627 0.7182 0.9837; 0.5035 0.0134 0.9599; 0.5131 0.0132 0.4745; 0.7303 0.0138 0.1999; 0.7413 0.5111 0.2123; 0.7299 0.5163 0.7363; 0.7548 0.7282 0.4839", "Ga": "0.2273 0.4909 0.2827; 0.5042 0.7260 0.7178", "O": "0.1162 0.1143 0.0850; 0.1239 0.1559 0.3453; 0.1263 0.1501 0.5928; 0.1178 0.1357 0.8453; 0.0514 0.4184 0.2550; 0.1921 0.4299 0.4770; 0.0545 0.4255 0.7387; 0.2034 0.4301 0.9509; 0.1190 0.6422 0.0975; 0.1257 0.6455 0.3461; 0.1164 0.6436 0.5906; 0.1287 0.6582 0.8431; 0.0528 0.9184 0.2670; 0.2045 0.9285 0.4712; 0.0854 0.9107 0.7047; 0.3151 0.8976 0.9098; 0.3664 0.0945 0.0988; 0.3766 0.1079 0.3488; 0.3768 0.0968 0.5985; 0.3747 0.1403 0.8466; 0.2952 0.3251 0.2349; 0.4535 0.3369 0.4838; 0.3036 0.3320 0.6907; 0.4379 0.3322 0.0158; 0.3930 0.6217 0.0969; 0.3809 0.5812 0.3584; 0.3507 0.6809 0.6270; 0.3789 0.6084 0.8509; 0.2988 0.8203 0.2333; 0.4523 0.8274 0.4371; 0.6191 0.1552 0.0896; 0.6234 0.1340 0.3439; 0.6258 0.1521 0.5992; 0.6174 0.1502 0.8454; 0.5554 0.4254 0.2310; 0.6944 0.4141 0.4414; 0.5493 0.4281 0.7682; 0.7001 0.4318 0.9757; 0.6314 0.6531 0.0941; 0.6271 0.6415 0.3453; 0.6146 0.6298 0.5969; 0.6267 0.6622 0.8503; 0.5482 0.9182 0.1809; 0.6849 0.9143 0.5184; 0.5317 0.9117 0.7488; 0.6853 0.9299 0.9672; 0.8720 0.0955 0.0856; 0.8727 0.1002 0.3431; 0.8727 0.0904 0.5984; 0.8736 0.0996 0.8433; 0.8049 0.3183 0.1953; 0.9395 0.3218 0.4994; 0.7987 0.3244 0.7359; 0.9557 0.3179 0.9783; 0.8810 0.6013 0.0909; 0.8754 0.6092 0.3437; 0.8659 0.5905 0.5981; 0.8787 0.6068 0.8482; 0.8065 0.8280 0.1951; 0.9348 0.8230 0.4989; 0.8039 0.8242 0.7442; 0.9650 0.8554 0.9715"}}, "notes_on_the_results": {"doubts": ["The cell that is listed as the polar phase is strongly distorted, and lies 25% of the way to the tetragonal phase. The other energies count from it.", "On the route across the cation planes, in r²SCAN+rVV10, r²SCAN, PBEsol and LDA, an atom ends on another site than its own, as when it fills a vacancy. That hop is part of the route's energies and of the charge that it moves."]}, "run_times": ["tighter r²SCAN+rVV10 relaxations of the phases in our DFT code, 12 runs (94 atoms): 51 to 383 s each on 8 vCPUs (AMD EPYC, Intel Xeon).", "one route's r²SCAN+rVV10 relaxations and elastic bands in our DFT code, with starts and steps from PET-MAD, 3 runs (94 atoms): 426 to 3,303 s each on 8 vCPUs (AMD EPYC, Intel Xeon).", "a search for paths with PET-MAD, and its r²SCAN+rVV10 saddles in our DFT code, 2 runs (94 atoms): 1,189 to 1,227 s each on 16 vCPUs (Intel Xeon).", "r²SCAN+rVV10 single points in our DFT code, with a search for lower electronic states and Bader charges (94 atoms): 3,095 s on 8 vCPUs (Intel Xeon).", "the phases, bands and saddle relaxed again in r²SCAN, in our DFT code, with steps from PET-MAD (94 atoms): 2,465 s on 8 vCPUs (Intel Xeon).", "tighter r²SCAN relaxations of the phases in our DFT code (94 atoms): 511 s on 8 vCPUs (Intel Xeon).", "r²SCAN single points in our DFT code, with a search for lower electronic states (94 atoms): 841 s on 8 vCPUs (Intel Xeon).", "the phases, bands and saddle relaxed again in PBEsol, in our DFT code, with steps from PET-MAD (94 atoms): 1,648 s on 8 vCPUs (Intel Xeon).", "tighter PBEsol relaxations of the phases in our DFT code (94 atoms): 422 s on 8 vCPUs (Intel Xeon).", "PBEsol single points in our DFT code, with a search for lower electronic states (94 atoms): 343 s on 8 vCPUs (Intel Xeon).", "the phases, bands and saddle relaxed again in LDA, in our DFT code, with steps from PET-MAD (94 atoms): 2,054 s on 8 vCPUs (Intel Xeon).", "tighter LDA relaxations of the phases in our DFT code (94 atoms): 526 s on 8 vCPUs (Intel Xeon).", "LDA single points in our DFT code, with a search for lower electronic states (94 atoms): 274 s on 8 vCPUs (Intel Xeon).", "HSE06 single points in our DFT code, with a search for lower electronic states (94 atoms): 59 s on one H100.", "r²SCAN+rVV10 single points in our DFT code, with a search for lower electronic states and Berry phases (94 atoms): 2,206 s on 8 vCPUs (Intel Xeon).", "r²SCAN single points in our DFT code, with a search for lower electronic states and Berry phases (94 atoms): 1,508 s on 8 vCPUs (Intel Xeon).", "PBEsol single points in our DFT code, with a search for lower electronic states and Berry phases (94 atoms): 453 s on 8 vCPUs (Intel Xeon).", "LDA single points in our DFT code, with a search for lower electronic states and Berry phases (94 atoms): 564 s on 8 vCPUs (Intel Xeon).", "r²SCAN+rVV10 single points in our DFT code, with a search for lower electronic states, 2 runs (94 atoms): 342 to 516 s each on 8 vCPUs (Intel Xeon)."]}